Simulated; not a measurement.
{"formula": "KNaSmNbO5", "space_group": "P4/nmm", "property": "refractive index and optical absorption", "method": {"name": "r²SCAN by independent particles, moved to HSE06's gap, without excitons, local fields, phonons or spin–orbit coupling", "program": "our DFT code"}, "notes": ["The 4f electrons of Sm are held in the core, so every transition from or to them is missing, and the real crystal can absorb light below these onsets.", "The onsets share the error of HSE06's gap. In our tests on 35 oxides of early transition metals to which it gave over 4 eV, HSE06's gap was always wider than the measured one, mostly an edge of absorption, by 1.0 eV on average.", "The remaining notes are on the crystal's structure and ground state.", "Sm is calculated as trivalent, with its 4f electrons held in the core, so their moment and levels are left out. Its PAW file is pslibrary's, regenerated with an added f projector that was set by agreement with VASP.", "Sm's empty 4f level may really lie below the conduction band, and narrow the gap.", "The gap in r²SCAN is usually too narrow, unless a real 4f level lies inside it."], "structure": {"origin_choice": 2, "cell": {"a": 5.685, "c": 8.23}, "sites": [["K", "2a", 0.75, 0.25, 0], ["Na", "2c", 0.25, 0.25, 0.2413], ["Sm", "2b", 0.75, 0.25, 0.5], ["Nb", "2c", 0.25, 0.25, 0.7414], ["O", "2c", 0.25, 0.25, 0.9651], ["O", "8j", 0.0186, 0.0186, 0.6692]], "relaxed_in": "r²SCAN", "starting_structure": "a calculated one from the Materials Project"}, "values": {"refractive_index_at_long_wavelengths": 1.87, "electronic_permittivity": 3.49, "refractive_index_at_589_nm": 1.9, "refractive_index_at_589_nm_by_polarisation": {"across c": 1.91, "along c": 1.89}, "birefringence_at_long_wavelengths": 0.013, "birefringence_at_589_nm": 0.016, "abbe_number": 38, "onset_of_direct_absorption_at_1_per_μm_eV": 5.71, "onset_above_band_gap_eV": 0.75, "onset_of_direct_absorption_at_10_per_μm_eV": 5.85, "direct_absorption_at_589_nm_per_μm": 0, "efficiency_of_an_ideal_solar_cell_0.5_μm_thick_by_direct_absorption_percent": 0.0}, "ground_state": {"method": "r²SCAN", "program": "our DFT code", "energy_above_hull_meV_per_atom": 0, "magnetic_order_without_4f_moments": "none"}, "notes_on_the_results": {"notes": ["Every transition is moved up by 1.02 eV, which makes the least direct gap 4.96 eV, as in HSE06. That is also its band gap.", "The transition across r²SCAN's least direct gap, at Z, is forbidden or nearly so: its Kane energy 2|p|²/m is under 0.01 eV. The first transition at that point whose mean Kane energy is 1 eV or more lies 1.05 eV higher.", "Direct absorption that is under 1 per μm, but can still matter in a thick piece, begins at the least direct gap of 4.96 eV.", "Some polarisation reaches 1 per μm at 5.69 eV, and at 5.99 eV all of them do, a spread of 0.31 eV. By axis, it is first reached at 5.69 eV across c and 5.99 eV along c.", "Up to 12 eV, the mean ε₂, smoothed, has peaks of 2.6 at 6.2 eV and 6.2 at 9.2 eV."], "on_the_method": {"known_error": "We have no test with 4f electrons held in the core, and in our tests on 54 other crystals with direct gaps over 1.2 eV, it missed the refractive index measured below the gap by 3% on average."}}, "run_times": {"this_property": ["Our DFT code, HSE06 single point (18 atoms, 32 k-points): 31 s on 16 vCPUs (AMD EPYC).", "Our DFT code, r²SCAN single point with independent-particle optics, 2 runs (18 atoms, 64 k-points): 21 s (1 k-point for the optics, 53 empty bands) and 4.0 min (77 empty bands) on 4 vCPUs (AMD EPYC).", "Together these used 26 vCPU-minutes."]}}